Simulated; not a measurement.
{"fragment": "CH2", "formula": "CH2", "covered_by": "PF3*, 3 in the cell, or 3.0 a nm²", "face": "Rh(111)", "about": "Part of a network of reactions for the thermal atomic layer deposition of Rh on itself. The slab was cut from the crystal at rev-vdW-DF2's lattice (a = 3.811 Å), and is 6.6 Å thick, with its lowest 50% of atoms held. In rev-vdW-DF2's tests of this slab with Cl, CO and an adatom, a finer k-mesh than the energies' moved an energy of adsorption by up to 0.01 eV (0.6%), a wider cell (where the site was the same) by 0.04 eV (2.1%), and more held layers by 0.06 eV (3.0%), where the percentages are of those energies' mean size. The clean slab has no moment in rev-vdW-DF2, but r²SCAN+rVV10 has a magnetic state that is 3 meV an atom lower, which isn't used.", "method": "Plane-wave PAW DFT in our DFT code. rev-vdW-DF2 made the structures and vibrations, from starts that learned potentials proposed, and r²SCAN+rVV10, optB88-vdW and RPBE are single points on those structures. optB88-vdW is close kin to rev-vdW-DF2, so their agreement shows little. RPBE has no dispersion, so it binds large fragments too weakly, to the slab and to each other. A star marks what is adsorbed. Energies are electronic, with no zero-point energy unless they say so. PET-MAD ran with D3 dispersion. The slab is Rh64, with its lowest 32 atoms held, in a cell of 1.01 nm² by 22.5 Å, with a dipole correction. Its k-mesh is 2×2 shifted for structures and 3×3 shifted for energies, which are extrapolated from a Gaussian smearing of 0.2 eV. Each energy had a search for lower electronic states. rev-vdW-DF2's also tested for a magnet, and the other methods have spin only where it found one. In a bond or a structure the slab's atoms are marked (s) and the layer's (l), and z is from the slab's highest atom under the layer alone. Atoms count as bonded within 1.22 times the sum of their covalent radii plus 0.1 Å, and hollows of different stacking aren't told apart. Wavenumbers are with the slab held still, so by the reduced mass the stretch of a bond to one of its atoms is too low, by up to about half where that atom is much the lighter. The layer is held still too, so the stretch of a heavy atom's bond to one of its light atoms can be several times too low. The layer's copies are spectators, and whatever the equation names is added to them. Every structure has that same count, which stay whole on the slab but are arranged anew, and its energy is taken against the layer alone, as its own search arranged it, which needn't be the lowest way. What is added can squeeze the spectators into the rest of a small cell, which can cost more than on a wide face at this coverage. Only a metal atom that is added, bare or in a complex, may bond to spectators, and not if one of its ligands is their like. Any other bond to one counts as another species, and so as another step. Whether such a layer would form, or last at a process's temperature, isn't tested here.", "the_layer_alone_in_rev-vdW-DF2": {"copies_by_their_bonds": {"P to 1 Rh": 3}}, "known_errors": ["Against 9 binding energies of H, O and small molecules on Ru, Rh and Ir, derived from measurements, the mean absolute error was 0.33 eV (29% of the mean size) in rev-vdW-DF2, 0.49 (43%) in r²SCAN+rVV10, 0.33 (29%) in optB88-vdW and 0.29 (25%) in RPBE. In rev-vdW-DF2, all of them were too strong. RPBE's error is mostly that of NH₃ and two alkanes, which it binds too weakly or not at all. In rev-vdW-DF2, 7 differences between them of over 0.2 eV (0.61 on average) were 25% off, and 100% had the right sign. So rev-vdW-DF2 missed our pass mark (0.2 eV and 25%, with differences under 50% off and 85% right in sign). Trends between faces are barely tested. No measured case had a halogen, a precursor or a large ligand, or was on Mo or a compound.", "That check is of clean faces. Among spectators only two values were checked, water's binding among O on Ru and CO's barrier to burning among O on Rh (with 0.44 of a layer, against the measured 0.5), and the mean absolute error was 0.18 eV (20% of the mean size) in rev-vdW-DF2, 0.33 (37%) in r²SCAN+rVV10, 0.18 (21%) in optB88-vdW and 0.27 (30%) in RPBE. These are too few for a pass.", "A lower arrangement may exist. A fragment that is no step's reactant has seldom had such a start.", "Of 161 random states and tops on covered faces, a search twice as long from another seed found one lower by over 0.1 eV for 29 (18%), by 1.12 eV at most, and only a higher one for 25. It found one for 1 of the 2 that had none.", "In 14 random cases with no spin in the narrower cells, VASP's r²SCAN+rVV10 gave the saddles' heights over their two ends within 0.008 eV of this program's on average (1.0% of their mean size), and 0.04 eV at worst."], "search": "The learned potential PET-MAD relaxed 72 starts, and then 32 changes to the lowest. Some were set aside, as it broke up (1 start). Another learned potential relaxed the lowest again. DFT relaxed 5 of the proposed structures.", "reaction": "CH4(g) → CH2* + H2(g)", "its_energy_eV": {"covered": {"rev-vdW-DF2": 0.68, "r²SCAN+rVV10": 0.63, "optB88-vdW": 0.77, "RPBE": 1.28, "range": "0.65 eV, 77% of their mean size (0.14 eV without RPBE)", "signs": "agree"}, "clean": {"rev-vdW-DF2": 0.66, "r²SCAN+rVV10": 0.62, "optB88-vdW": 0.75, "RPBE": 1.19}}, "rise_from_the_clean_face_eV": {"rev-vdW-DF2": 0.01, "r²SCAN+rVV10": 0.02, "optB88-vdW": 0.02, "RPBE": 0.09, "range": "0.08 eV, of values near zero (0.01 eV without RPBE)", "signs": "too near zero to tell"}, "in_rev-vdW-DF2": {"bonded": "C to 3 Rh; H to 1 Rh", "bonded_on_the_clean_face": "C to 3 Rh; H to 1 Rh", "bonds_to_the_slab_Å": {"C1–Rh(s)": [2.01, 2.02, 2.12], "H2–Rh(s)": [1.77]}, "own_bonds_Å": {"C1–H2": 1.23, "C1–H3": 1.1}, "bader_charge_e": -0.23, "bader_charges_e": {"C1": -0.36, "H2": 0.02, "H3": 0.12}, "work_function_eV": {"the_layer_alone": 5.61, "with_it": 5.43}, "wavenumbers_cm-1": "272 344 418 509 635 698 1486 1858 2958", "to_the_nearest_spectators_Å": ["H3–F(l) 2.63", "H3–F(l) 2.90", "C1–F(l) 4.62"], "structure_Å": "C1 0.00 0.00 1.22; H2 -1.02 -0.59 1.59; H3 0.39 0.25 2.23; Rh(s) -1.43 -0.82 -0.12; Rh(s) -0.09 1.53 -0.09; Rh(s) 1.29 -0.83 -0.08; F(l) 1.02 2.69 3.01; F(l) 3.21 0.32 2.92; F(l) 0.62 -4.25 2.91"}, "run_times": ["a search for a fragment's layers with the learned potential PET-MAD (96 atoms): 1,648 s on 16 vCPUs (AMD EPYC).", "anneals by molecular dynamics, and relaxations with a learned potential, and not DFT (76 atoms): 96 s on one shared H100.", "relaxations with a learned potential, and not DFT, 2 runs (76 to 79 atoms): 1 to 2 s each on one shared H100.", "rev-vdW-DF2 relaxation of a slab in our DFT code, 9 runs (76 to 79 atoms): 60 to 212 s each on 16 vCPUs (AMD EPYC, Intel Xeon).", "rev-vdW-DF2 single point on a slab in our DFT code, with a search for lower electronic states, 3 runs (76 to 79 atoms): 48 to 403 s each on 16 vCPUs (AMD EPYC, Intel Xeon).", "a search for a fragment's poses with the learned potential PET-MAD (67 atoms): 74 s on 16 vCPUs (AMD EPYC).", "a search for a fragment's poses among spectators with the learned potential PET-MAD (79 atoms): 256 s on 16 vCPUs (AMD EPYC).", "r²SCAN+rVV10 single point on a slab in our DFT code, with a search for lower electronic states, 2 runs (76 to 79 atoms): 117 to 139 s each on 16 vCPUs (AMD EPYC).", "optB88-vdW single point on a slab in our DFT code, with a search for lower electronic states, 2 runs (76 to 79 atoms): 39 to 52 s each on 16 vCPUs (AMD EPYC).", "RPBE single point on a slab in our DFT code, with a search for lower electronic states, 2 runs (76 to 79 atoms): 44 to 56 s each on 16 vCPUs (AMD EPYC).", "rev-vdW-DF2 force constants of an adsorbate by finite differences in our DFT code (79 atoms): 294 s on 16 vCPUs (AMD EPYC)."]}